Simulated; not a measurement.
{"property": "adsorption energy", "adsorbate": "F", "adsorbate_name": "fluorine atom", "adsorbate_formula": "F", "surface": "bare Pd(111)", "series": ["Adsorption of single atoms on bare Pd(111), changing the element", "Adsorption of the radicals CH3, NH2, OH and F on bare Pd(111), changing the element", "Adsorption of F on the close-packed faces of bare metals, changing the metal"], "definition": "The energy of the slab with one adsorbate, less those of the relaxed clean slab and the free adsorbate, so that a negative one means binding. It has no zero-point, thermal or spin–orbit term.", "method": "Plane-wave PAW DFT, with a dipole correction and Gaussian smearing of 0.2 eV, extrapolated to none. r²SCAN+rVV10 relaxed the slabs at a cutoff of 570 eV with a shifted 2×2 mesh, and their energies are single points with a shifted 3×3 mesh. rev-vdW-DF2, vdW-DF2 and RPBE each relaxed the lowest structure and its references again, with no search of its own (so a looser form may be lower in it) and with the slab scaled to its own lattice, at 510 eV (570 for vdW-DF2). The free adsorbate is in a box, at Γ with 0.01 eV of smearing. The DFT code's cutoffs are the middle of a smooth edge, and its single points have its search for lower electronic states. The slab's runs have no spin, though r²SCAN+rVV10 would lower the clean one's free energy at this smearing by 0.43 eV by making it magnetic, which is probably an artefact.", "slab": "The slab was cut from the bulk crystal, with 4 atomic layers. The lowest 2 are held at the bulk's places. Its cell has 64 Pd, and one adsorbate on one side, which is 0.95 per nm².", "search": "The learned potential PET-MAD with D3 and another learned potential proposed poses from 128 starts and 8 further moves. DFT took a few steps in 4 trials, and went on to relax 2. The search didn't look for reactions with the surface or for sites beneath it, which may lie lower. Starts were put in contact, so a barrier may lie between the gas and a structure here.", "known_errors": "Against 21 measured energies of atoms, CH₃, CO and NO on late transition metals, most at a higher coverage than ours, r²SCAN+rVV10 failed our check. It missed them by 0.55 eV on average (23% of their mean), always binding too strongly, and changes between like cases by 0.14 eV (38%). The other methods' errors in the energies were 20% in rev-vdW-DF2, 8% in vdW-DF2 and 8% in RPBE. For CO and NO alone r²SCAN+rVV10's error was 51%, and it put CO on another site on 4 of 5 metals where it is measured on top. None of those adsorbates had F. Against the RPA on its own structures, on Cu, Ru, Mo and TiN, r²SCAN+rVV10 bound molecules more strongly by 0.42 eV on average (44%, in 38 cases), and atoms and radicals by 0.45 eV (12%, in 17). rev-vdW-DF2 did so by 21% and 13%. In 70 random cases, two searches that were at least as thorough as this one differed by over 0.05 eV in five (by up to 1.2 eV, or about 50%), and in a sixth only one of them found a minimum with the molecule whole. So a lower structure is missed in a few per cent or more. In 25 cases, 1.3 to 2 times the area moved the energy by 0.02 eV on average (1%), and 0.19 at most. On ten metallic faces two more held layers moved CO's and O's energies by 0.06 eV on average (2%), and by 0.13 at most.", "adsorption_energy_eV": {"r²SCAN+rVV10": -3.33, "rev-vdW-DF2": -3.37, "vdW-DF2": -3.22, "RPBE": -2.91}, "the_same_from_half_of_F2_eV": {"r²SCAN+rVV10": -2.47, "rev-vdW-DF2": -2.18, "vdW-DF2": -2.3, "RPBE": -1.92}, "in_r²SCAN+rVV10": {"geometry": {"about": "A bond here is a distance within 0.4 Å of the sum of two covalent radii, or 0.3 Å with H.", "binding": "It is bonded to 3 Pd of the surface, in a hollow with no atom of the next layer beneath it.", "bonds_to_the_surface": {"adsorbate F to surface Pd": {"ang": [2.22, 2.23, 2.23], "bond_index_ICOBI": [0.14, 0.14, 0.14]}}, "height_of_its_lowest_F_over_the_outermost_Pd_ang": 1.47, "largest_move_in_the_slab_but_for_H_ang": {"Pd": 0.08}, "shortest_distance_to_its_periodic_images_ang": 11.0}, "parts_of_the_energy_eV": {"straining_the_slab": 0.1, "joining_the_two_in_those_shapes": -3.43}, "rVV10's_term_within_the_whole_eV": -0.1, "bader_charges_e": {"net_on_the_adsorbate's_atoms": -0.64, "at_its_closest_bonds_before_and_after": {"surface Pd": [-0.03, 0.15]}}, "work_function_clean_and_covered_eV": [5.33, 5.55], "d_band_centre_of_the_clean_site_from_the_fermi_level_eV": {"Pd": -1.82}, "moments_muB": {"free_adsorbate": 1.0, "clean_slab": 0.0, "slab_with_the_adsorbate": 0.0, "of_which_on_the_adsorbate_by_hirshfeld": 0.0}, "vibrations": {"about": "Harmonic and unscaled. The slab is fixed but for atoms bonded to the adsorbate (unless 6.5 or more times as heavy as their partner), so some modes are partly the slab's. The zero-point change is with all of it fixed. The adsorbed list has only modes with over 12% of their kinetic energy on the adsorbate.", "adsorbed_per_cm": [335], "change_of_zero_point_energy_on_adsorption_eV": 0.04}, "other_relaxed_structures": [{"binding": "It is bonded to 3 Pd of the surface, in a hollow with an atom of the next layer beneath it.", "closest_bonds": ["adsorbate F to surface Pd, 2.26 Å", "adsorbate F to surface Pd, 2.26 Å"], "energy_from_the_same_zero_eV": -3.14}], "structure": {"about": "In Å, from the slab's nearest atom, with z along the outward normal.", "cell_ang": [[11.004, 0.0, 0.0], [-5.502, 9.529, 0.0], [0.0, 0.0, 24.0]], "adsorbate": ["F -1.44 -0.84 1.48"], "nearest_atoms_of_the_slab": ["Pd 0.00 0.00 0.00", "Pd -1.44 -2.50 0.00", "Pd -2.88 0.00 -0.01", "Pd 1.33 -2.43 -0.01", "Pd -1.44 2.37 -0.01", "Pd -4.21 -2.44 -0.01", "Pd -0.07 -1.63 -2.25", "Pd -1.45 0.76 -2.26", "Pd -2.82 -1.63 -2.26", "Pd 2.71 -0.04 0.01"]}}, "as_the_other_functionals_relaxed_it": {"rev-vdW-DF2": {"lattice_longer_by_percent": 0.6, "bond_from_its_F_to_Pd_ang": 2.25}, "vdW-DF2": {"lattice_longer_by_percent": 5.1, "bond_from_its_F_to_Pd_ang": 2.3}, "RPBE": {"lattice_longer_by_percent": 2.3, "bond_from_its_F_to_Pd_ang": 2.29}}, "orbital_levels_from_the_vacuum_eV": {"about": "An empty level within 1.2 eV of the vacuum is left out.", "r²SCAN+rVV10": {"free_adsorbate": {"highest_filled": -10.74, "lowest_empty": -8.07}}}, "runs_below": "They are those on the slab with its adsorbate, and any that ran out of memory. The references' had like inputs, and are left out with their warnings. The first steps were stopped after six on purpose, which the DFT code can call a failure.", "run_times": ["relaxations with a learned potential, and not DFT (65 atoms): 3 s on one shared H100.", "search for poses with the learned potential PET-MAD-S 1.6.0 and D3 (65 atoms): 256 s on 16 vCPUs (AMD EPYC).", "r²SCAN+rVV10 first steps from several poses in the DFT code (65 atoms): 651 s on 8 vCPUs (AMD EPYC).", "r²SCAN+rVV10 forces at displaced structures, for vibrations, in the DFT code (65 atoms): 2,113 s on 8 vCPUs (Intel Xeon).", "r²SCAN+rVV10 single point, 2 runs (65 atoms): 284 to 820 s each on 8 vCPUs (AMD EPYC).", "rev-vdW-DF2 relaxation (65 atoms): 86 s on 8 vCPUs (AMD EPYC).", "rev-vdW-DF2 single point (65 atoms): 69 s on 8 vCPUs (AMD EPYC).", "vdW-DF2 relaxation (65 atoms): 89 s on 8 vCPUs (AMD EPYC).", "vdW-DF2 single point (65 atoms): 75 s on 8 vCPUs (AMD EPYC).", "RPBE relaxation (65 atoms): 114 s on 8 vCPUs (AMD EPYC).", "RPBE single point (65 atoms): 107 s on 8 vCPUs (AMD EPYC)."]}